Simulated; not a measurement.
{"formula": "BiScO3", "space_group": "R-3", "property": "Bader charges", "method": {"name": "r²SCAN, with Bader's analysis of the density", "program": "our DFT code", "known_error": "In our tests on over 100 crystals, our DFT code's and VASP's mean charges of an element differed by 0.01 e in the median, and by about 0.3 e at most, in perchlorates, where our DFT code's match a calculation with all the electrons."}, "notes": ["A Bader charge is not an oxidation state: in a salt it's usually smaller, and in an alloy it also counts how the atoms share the space.", "Our own script averages the atoms' charges, and gives any maximum of the density on a bond between two like atoms of a non-metal or metalloid to those atoms.", "The values leave out spin–orbit coupling.", "The remaining notes are on the crystal's structure and ground state.", "With spin–orbit coupling a gap in r²SCAN is usually too narrow, so it needn't be nearer the real one than the gap without."], "structure": {"cell": {"a": 5.714, "c": 14.603}, "sites": [["Bi", "6c", 0, 0, 0.1378], ["Sc", "6c", 0, 0, 0.3538], ["O", "18f", 0.0296, 0.4152, 0.9178]], "relaxed_in": "r²SCAN", "starting_structure": "a calculated one from the Alexandria database"}, "values": {"mean_charges_e": {"Bi": 1.91, "Sc": 2.09, "O": -1.33}, "mean_basin_volumes_Å3": {"Bi": 18.1, "Sc": 8.8, "O": 14.0}}, "ground_state": {"method": "r²SCAN", "program": "our DFT code", "energy_above_hull_meV_per_atom": 93, "magnetic_order": "none"}, "notes_on_the_results": {"notes": ["The remaining notes are on the crystal's structure and ground state.", "Another structure of this formula, one from the Materials Project in space group C2/c, lies 68 meV per atom below the crystal.", "Without spin–orbit coupling, a wide gap in r²SCAN of an oxide of Bi is typically within about 10% of the measured edge of absorption."]}, "run_times": {"this_property": ["Our DFT code, r²SCAN single point with Bader charges (10 atoms, 7×7×7 k-mesh): 20 s on 4 vCPUs (Intel Xeon)."]}}